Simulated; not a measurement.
{"formula": "CrW3(PO4)6", "space_group": "P1", "property": "a calculation that gave no result", "of": {"calculation": "a slab", "settings": {"faces": 3, "most_electrons": 3000, "hybrid_electrons": 1650, "states": true, "thickness": 12, "hybrid": true}, "face": "(0 0 1)", "cut": "1 of 2"}, "method": {"name": "a slab, for the crystal as relaxed in r²SCAN+U (U = 1 eV on Cr and 3 eV on W)", "program": "dft"}, "notes": ["The remaining notes are on the crystal's structure and ground state.", "The gap in r²SCAN+U may be too narrow, but a U on Mo or W can also open a gap in a crystal that is really a metal.", "The magnetic orders were compared without spin–orbit coupling, which is strong on W, and can change which is lowest.", "r²SCAN+U can choose the wrong magnetic order, or give one to a crystal that really has none.", "With a U, an order of the d orbitals can distort a crystal far more than it really does."], "caution": "Some of these results are doubtful; see the notes after them.", "structure": {"cell": {"a": 8.52, "b": 8.533, "c": 8.801, "alpha": 118.65, "beta": 90.06, "gamma": 119.77}, "sites": [["Cr", "1a", 0, 0, 0], ["W", "1a", 0.2103, 0.4232, 0.6429], ["W", "1a", 0.5, 0.9943, 0.4913], ["W", "1a", 0.7097, 0.4153, 0.1318], ["P", "1a", 0.1105, 0.4858, 0.3058], ["P", "1a", 0.3132, 0.2016, 0.8145], ["P", "1a", 0.3817, 0.2027, 0.3092], ["P", "1a", 0.6095, 0.9272, 0.8234], ["P", "1a", 0.8245, 0.9279, 0.3133], ["P", "1a", 0.8854, 0.4957, 0.8136], ["O", "1a", 0.0776, 0.5221, 0.7887], ["O", "1a", 0.1158, 0.3121, 0.1468], ["O", "1a", 0.139, 0.4957, 0.482], ["O", "1a", 0.1559, 0.0403, 0.8404], ["O", "1a", 0.2063, 0.0401, 0.148], ["O", "1a", 0.2618, 0.7043, 0.3382], ["O", "1a", 0.2823, 0.3613, 0.8091], ["O", "1a", 0.3454, 0.3297, 0.486], ["O", "1a", 0.3513, 0.0865, 0.6384], ["O", "1a", 0.4457, 0.0781, 0.3436], ["O", "1a", 0.4509, 0.7095, 0.7894], ["O", "1a", 0.5037, 0.3524, 0.9763], ["O", "1a", 0.5515, 0.3752, 0.2939], ["O", "1a", 0.5572, 0.9273, 0.6521], ["O", "1a", 0.5962, 0.0983, 0.9869], ["O", "1a", 0.6295, 0.8829, 0.3362], ["O", "1a", 0.7349, 0.2897, 0.6324], ["O", "1a", 0.7999, 0.9624, 0.845], ["O", "1a", 0.82, 0.7292, 0.2729], ["O", "1a", 0.8491, 0.9675, 0.1635], ["O", "1a", 0.8594, 0.4508, 0.9636], ["O", "1a", 0.8855, 0.6847, 0.8494], ["O", "1a", 0.9148, 0.4582, 0.2689], ["O", "1a", 0.9809, 0.1212, 0.4985]], "relaxed_in": "r²SCAN+U (U = 1 eV on Cr and 3 eV on W)", "starting_structure": "a calculated one from the Materials Project"}, "ground_state": {"method": "r²SCAN+U", "program": "dft", "energy_above_hull_meV_per_atom": 4, "magnetic_order": "ferrimagnetic", "kind_of_order_is_decided_in_this_method": false}, "notes_on_the_results": {"notes": ["Those differ slightly, which adds to the error of any difference between the runs, and can by itself fail a check.", "The slab of (0 0 1) gave no values. A run needed more time or memory than it was given.", "The remaining notes are on the crystal's structure and ground state.", "The crystal's relaxation began in space group R3 with 34 atoms in the primitive cell, and didn't keep that symmetry.", "The magnetic order is undecided, since the lowest states are too close to rank with confidence."]}, "run_times": {"this_calculation": ["The learned potential PET-OMat, first guess at the structure, which DFT may not use (68 atoms): 19 s on 4 vCPUs (Intel Xeon).", "The learned potential PET-OMat, screening and relaxations of candidate slabs, 9 runs: from 11 s (at most 96 atoms) to 17 min (at most 200 atoms, 6 faces) on 16 vCPUs (AMD EPYC), summing to 52 min.", "r²SCAN+U single point, 17 runs (spin-polarised): from 49 s (68 atoms, 18 k-points) to 39 min (204 atoms, 6 k-points, cell with vacuum) on 16 vCPUs (Intel Xeon), summing to 3.9 h.", "r²SCAN+U single point, 11 runs (spin-polarised): from 4.0 min (68 atoms, 252 k-points) to 1.7 h (204 atoms, 28 k-points, cell with vacuum) on 32 vCPUs, summing to 7.5 h.", "r²SCAN+U relaxation in a fixed cell, 6 runs (spin-polarised): from 4.9 min (68 atoms, 24 k-points, 8 steps) to 15 min (68 atoms, 25 k-points, cell with vacuum, 7 steps) on 16 vCPUs (Intel Xeon), summing to 60 min.", "r²SCAN+U relaxation in a fixed cell, 2 runs (spin-polarised): 23 min (68 atoms, 245 k-points, 10 steps) and 54 min (136 atoms, 25 k-points, cell with vacuum, 17 steps) on 32 vCPUs (Intel Xeon).", "r²SCAN+U single point, out of memory (204 atoms, 28 k-points, spin-polarised, cell with vacuum): 1.8 min on 32 vCPUs (Intel Xeon).", "r²SCAN+U single point (136 atoms, 9 k-points, spin-polarised, cell with vacuum): 59 min on 32 vCPUs (Intel Xeon).", "r²SCAN+U single point with band energies (136 atoms, 49 k-points, bands at 20 k-points, spin-polarised, cell with vacuum): 18 min on 32 vCPUs (Intel Xeon).", "r²SCAN+U single point with band energies (34 atoms, 3×3×3 k-mesh, bands at 1 k-point, spin-polarised): 43 s on 16 vCPUs (Intel Xeon).", "HSE06 single point with band energies, 2 runs (34 atoms, 3×3×3 k-mesh, bands at 2 k-points, spin-polarised): 2.2 to 3.3 min each on 32 vCPUs (Intel Xeon).", "PBEsol+U single point, 2 runs (34 atoms, 8 k-points, spin-polarised): 26 to 28 s each on 4 vCPUs (Intel Xeon 6975P-C).", "PBEsol+U search for the lowest filling of the orbitals (34 atoms, 8 k-points, spin-polarised, light settings): 34 s on 16 vCPUs (AMD EPYC).", "HSE06 single point, unfinished (68 atoms, 9 k-points, spin-polarised, cell with vacuum): 20 h on 16 vCPUs (Intel Xeon).", "Together these used 737 vCPU-hours."]}}